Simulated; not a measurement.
{"series": "Au adatoms at steps of Ti", "what_changes": "the step", "about": "These values are gathered from the members' own records, and the series may have further members that aren't given here. A pair of members is compared in the methods that have both. The methods disagree on it if two put it in opposite orders, each by more than any stated margin, and it's otherwise too close to tell if one is within that margin. Signs are counted likewise. A percentage is null where the mean size is within the margin. Agreement between methods doesn't show that they're right.", "quantities": [{"quantity": "barrier for hopping along the step's foot, in eV", "methods_and_checks": ["Plane-wave PAW in the DFT code. Sites and paths were searched on a learned potential that was corrected to each member's first method, and were converged in every semilocal one, while any hybrid's values are single points. The steps lie only four to six rows apart, and wider terraces weren't tried. That, the slab's thinness and its k-mesh can each move a small value by a large part of itself. A barrier for hopping is the highest saddle on the lowest route that was found from the adatom's lowest site to a copy of it, less that site's energy. Against 5 measured barriers along steps, r²SCAN+rVV10's median error is 35% (0.27 eV), and against 10 measured Ehrlich–Schwoebel barriers it is 0.15 eV (120% of their mean size), with 0.68 eV the worst. PBEsol's are 39% and 136%, and RPBE's 30% and 98%. Always guessing the median measured value would err by 18% and 0.05 eV (44%), so both miss our marks. It was noticed afterwards that one measured descent probably counts from a trap at the step's brink. Counted so, r²SCAN+rVV10's median error falls to 0.10 eV (85%), which still misses. Real steps have kinks, at which descent can be easier."], "members": [{"member": "a B step (with a triangular microfacet) of Ti(0001)", "note": "Its own record lists a doubt.", "PBEsol": 0.187, "r²SCAN+rVV10": 0.316, "RPBE": 0.216}, {"member": "an A step (with a square microfacet) of Ti(0001)", "PBEsol": 0.287, "r²SCAN+rVV10": 0.291, "RPBE": 0.26}], "agreement": {"margin": 0.02, "all methods": {"on_each_member's_sign": {"agree": 2, "disagree": 0}, "on_each_pair's_order": {"agree": 0, "disagree": 1}}, "r²SCAN+rVV10 against PBEsol": {"on_each_member's_sign": {"agree": 2, "disagree": 0}, "on_each_pair's_order": {"agree": 0, "disagree": 1}, "mean_difference": 0.0665, "mean_absolute_difference_as_percent_of_the_mean_size": 28.1, "mean_absolute_difference_in_changes_between_members_as_percent_of_their_mean_size": 125.0}, "RPBE against PBEsol": {"on_each_member's_sign": {"agree": 2, "disagree": 0}, "on_each_pair's_order": {"agree": 1, "disagree": 0}, "mean_difference": 0.001, "mean_absolute_difference_as_percent_of_the_mean_size": 11.8, "mean_absolute_difference_in_changes_between_members_as_percent_of_their_mean_size": 56.0}}}, {"quantity": "Ehrlich–Schwoebel barrier, by a hop, in eV", "methods_and_checks": ["Plane-wave PAW in the DFT code. Sites and paths were searched on a learned potential that was corrected to each member's first method, and were converged in every semilocal one, while any hybrid's values are single points. The steps lie only four to six rows apart, and wider terraces weren't tried. That, the slab's thinness and its k-mesh can each move a small value by a large part of itself. An Ehrlich–Schwoebel barrier is the descent's saddle less that of the terrace's hop. Against 5 measured barriers along steps, r²SCAN+rVV10's median error is 35% (0.27 eV), and against 10 measured Ehrlich–Schwoebel barriers it is 0.15 eV (120% of their mean size), with 0.68 eV the worst. PBEsol's are 39% and 136%, and RPBE's 30% and 98%. Always guessing the median measured value would err by 18% and 0.05 eV (44%), so both miss our marks. It was noticed afterwards that one measured descent probably counts from a trap at the step's brink. Counted so, r²SCAN+rVV10's median error falls to 0.10 eV (85%), which still misses. Real steps have kinks, at which descent can be easier."], "members": [{"member": "a B step (with a triangular microfacet) of Ti(0001)", "note": "Its own record lists a doubt.", "PBEsol": 0.808, "r²SCAN+rVV10": 0.415, "RPBE": 0.419}, {"member": "an A step (with a square microfacet) of Ti(0001)", "PBEsol": 0.688, "r²SCAN+rVV10": 0.484, "RPBE": 0.374}], "agreement": {"margin": 0.02, "all methods": {"on_each_member's_sign": {"agree": 2, "disagree": 0}, "on_each_pair's_order": {"agree": 0, "disagree": 1}}, "r²SCAN+rVV10 against PBEsol": {"on_each_member's_sign": {"agree": 2, "disagree": 0}, "on_each_pair's_order": {"agree": 0, "disagree": 1}, "mean_difference": -0.298, "mean_absolute_difference_as_percent_of_the_mean_size": 39.9, "mean_absolute_difference_in_changes_between_members_as_percent_of_their_mean_size": 157.5}, "RPBE against PBEsol": {"on_each_member's_sign": {"agree": 2, "disagree": 0}, "on_each_pair's_order": {"agree": 1, "disagree": 0}, "mean_difference": -0.352, "mean_absolute_difference_as_percent_of_the_mean_size": 47.0, "mean_absolute_difference_in_changes_between_members_as_percent_of_their_mean_size": 62.5}}}, {"quantity": "Ehrlich–Schwoebel barrier, by exchange, in eV", "methods_and_checks": ["Plane-wave PAW in the DFT code. Sites and paths were searched on a learned potential that was corrected to each member's first method, and were converged in every semilocal one, while any hybrid's values are single points. The steps lie only four to six rows apart, and wider terraces weren't tried. That, the slab's thinness and its k-mesh can each move a small value by a large part of itself. An Ehrlich–Schwoebel barrier is the descent's saddle less that of the terrace's hop. Against 5 measured barriers along steps, r²SCAN+rVV10's median error is 35% (0.27 eV), and against 10 measured Ehrlich–Schwoebel barriers it is 0.15 eV (120% of their mean size), with 0.68 eV the worst. PBEsol's are 39% and 136%, and RPBE's 30% and 98%. Always guessing the median measured value would err by 18% and 0.05 eV (44%), so both miss our marks. It was noticed afterwards that one measured descent probably counts from a trap at the step's brink. Counted so, r²SCAN+rVV10's median error falls to 0.10 eV (85%), which still misses. Real steps have kinks, at which descent can be easier."], "members": [{"member": "a B step (with a triangular microfacet) of Ti(0001)", "note": "Its own record lists a doubt.", "PBEsol": 0.262, "r²SCAN+rVV10": 0.095, "RPBE": 0.312}, {"member": "an A step (with a square microfacet) of Ti(0001)", "PBEsol": 0.321, "r²SCAN+rVV10": 0.186, "RPBE": 0.481}], "agreement": {"margin": 0.02, "all methods": {"on_each_member's_sign": {"agree": 2, "disagree": 0}, "on_each_pair's_order": {"agree": 1, "disagree": 0}}, "r²SCAN+rVV10 against PBEsol": {"on_each_member's_sign": {"agree": 2, "disagree": 0}, "on_each_pair's_order": {"agree": 1, "disagree": 0}, "mean_difference": -0.151, "mean_absolute_difference_as_percent_of_the_mean_size": 51.8, "mean_absolute_difference_in_changes_between_members_as_percent_of_their_mean_size": 54.2}, "RPBE against PBEsol": {"on_each_member's_sign": {"agree": 2, "disagree": 0}, "on_each_pair's_order": {"agree": 1, "disagree": 0}, "mean_difference": 0.105, "mean_absolute_difference_as_percent_of_the_mean_size": 36.0, "mean_absolute_difference_in_changes_between_members_as_percent_of_their_mean_size": 186.4}}}, {"quantity": "energy at the step's foot, from the terrace, in eV", "methods_and_checks": ["Plane-wave PAW in the DFT code. Sites and paths were searched on a learned potential that was corrected to each member's first method, and were converged in every semilocal one, while any hybrid's values are single points. The steps lie only four to six rows apart, and wider terraces weren't tried. That, the slab's thinness and its k-mesh can each move a small value by a large part of itself. It is negative where the step's foot binds the adatom more strongly than the terrace does. It wasn't checked against measurements."], "members": [{"member": "a B step (with a triangular microfacet) of Ti(0001)", "note": "Its own record lists a doubt.", "PBEsol": -0.221, "r²SCAN+rVV10": -0.388, "RPBE": -0.173}, {"member": "an A step (with a square microfacet) of Ti(0001)", "PBEsol": -0.375, "r²SCAN+rVV10": -0.63, "RPBE": -0.333}], "agreement": {"margin": 0.02, "all methods": {"on_each_member's_sign": {"agree": 2, "disagree": 0}, "on_each_pair's_order": {"agree": 1, "disagree": 0}}, "r²SCAN+rVV10 against PBEsol": {"on_each_member's_sign": {"agree": 2, "disagree": 0}, "on_each_pair's_order": {"agree": 1, "disagree": 0}, "mean_difference": -0.211, "mean_absolute_difference_as_percent_of_the_mean_size": 70.8, "mean_absolute_difference_in_changes_between_members_as_percent_of_their_mean_size": 57.1}, "RPBE against PBEsol": {"on_each_member's_sign": {"agree": 2, "disagree": 0}, "on_each_pair's_order": {"agree": 1, "disagree": 0}, "mean_difference": 0.045, "mean_absolute_difference_as_percent_of_the_mean_size": 15.1, "mean_absolute_difference_in_changes_between_members_as_percent_of_their_mean_size": 3.9}}}, {"quantity": "adsorption energy at the step's foot, in eV", "methods_and_checks": ["Plane-wave PAW in the DFT code. Sites and paths were searched on a learned potential that was corrected to each member's first method, and were converged in every semilocal one, while any hybrid's values are single points. The steps lie only four to six rows apart, and wider terraces weren't tried. That, the slab's thinness and its k-mesh can each move a small value by a large part of itself. An adsorption energy is from the clean slab and the free atom, and is negative where the atom binds. Against 26 measured adsorption energies of metal atoms, nearly all on metals, r²SCAN+rVV10's median error is 26% (0.53 eV; always guessing the measured median gives 15%), and it binds too strongly in 21. That misses our mark of 10%."], "members": [{"member": "a B step (with a triangular microfacet) of Ti(0001)", "note": "Its own record lists a doubt.", "PBEsol": -4.944, "r²SCAN+rVV10": -4.905, "RPBE": -3.865}, {"member": "an A step (with a square microfacet) of Ti(0001)", "PBEsol": -5.11, "r²SCAN+rVV10": -5.138, "RPBE": -4.045}], "agreement": {"margin": 0.02, "all methods": {"on_each_member's_sign": {"agree": 2, "disagree": 0}, "on_each_pair's_order": {"agree": 1, "disagree": 0}}, "r²SCAN+rVV10 against PBEsol": {"on_each_member's_sign": {"agree": 2, "disagree": 0}, "on_each_pair's_order": {"agree": 1, "disagree": 0}, "mean_difference": 0.0055, "mean_absolute_difference_as_percent_of_the_mean_size": 0.7, "mean_absolute_difference_in_changes_between_members_as_percent_of_their_mean_size": 40.4}, "RPBE against PBEsol": {"on_each_member's_sign": {"agree": 2, "disagree": 0}, "on_each_pair's_order": {"agree": 1, "disagree": 0}, "mean_difference": 1.07, "mean_absolute_difference_as_percent_of_the_mean_size": 21.3, "mean_absolute_difference_in_changes_between_members_as_percent_of_their_mean_size": 8.4}}}]}